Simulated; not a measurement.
{"formula": "SnNbS2", "space_group": "P6_3/mmc", "property": "electric field gradients and quadrupole couplings", "method": {"name": "r²SCAN", "program": "dft", "known_error": "In our tests on 74 crystals, 83 quadrupole couplings of various elements lay typically 10% from the measured ones, and within 25% four times in five, though small ones can be far off."}, "notes": ["The gradients are for atoms at rest. Vzz is the tensor's principal value of largest size. A coupling is the size of eQVzz/h, for the isotope's tabulated quadrupole moment Q (Stone, IAEA, INDC(NDS)-0833, 2021).", "Spin–orbit coupling is left out, which can move the gradients at and beside Sn. In our tests it moved some heavy elements' by next to nothing, and Bi's in Bi₂Se₃ by over half."], "caution": "Some of these results are doubtful; see the notes after them.", "values": {"sites": {"Sn": {"Vzz_1e21_V_per_m2": 14.2, "asymmetry": 0.0}, "Nb": {"Vzz_1e21_V_per_m2": -4.46, "asymmetry": 0.0, "Vzz_axis": "along c", "isotope": "93Nb", "quadrupole_coupling_size_MHz": 34.5, "highest_NQR_line_MHz": 5.75}, "S": {"Vzz_1e21_V_per_m2": 1.8, "asymmetry": 0.0, "isotope": "33S", "quadrupole_coupling_size_MHz": 3.03, "highest_NQR_line_MHz": 1.51}}}, "structure": {"cell": {"a": 3.346, "c": 17.472}, "sites": [["Sn", "2a", 0, 0, 0], ["Nb", "2c", "1/3", "2/3", 0.25], ["S", "4e", 0, 0, 0.1612]], "relaxed_in": "r²SCAN", "starting_structure": "a measured one from the Crystallography Open Database"}, "ground_state": {"method": "r²SCAN", "program": "dft", "energy_above_hull_meV_per_atom": 0, "magnetic_order": "none"}, "notes_on_the_results": {"notes": ["By Löwdin's projections, Nb's d orbitals hold 4.18 electrons, and dxy + dx²−y² − (dxz + dyz)/2 − dz² is −0.02, with z along the axis of Vzz. These counts move charge from anions to cations, so they compare only between sites with like neighbours, and to about 0.03 electron. A positive imbalance makes Vzz more positive, but uneven p orbitals, which aren't counted, often outweigh it.", "At Sn and S, a coarser mesh of k-points may change the gradient by up to a quarter, or by 0.04 × 10²¹ V/m² where it is small."]}, "run_times": {"this_property": ["r²SCAN single point with electric field gradients (8 atoms, 2,880 k-points): 14 s on 16 vCPUs (Intel Xeon).", "r²SCAN single point with electric field gradients (8 atoms, 1,444 k-points): 7 s on 4 vCPUs (AMD EPYC).", "r²SCAN single point (8 atoms, 675 k-points): 6 s on 4 vCPUs (AMD EPYC).", "Together these used 4.6 vCPU-minutes."]}}